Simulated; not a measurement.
{"formula": "Co2FeSi", "space_group": "P4/mmm", "property": "optical response and colour of a metal", "method": {"name": "r²SCAN", "program": "dft", "known_error": "In our tests on 21 metals, its reflectance near 633 nm missed the measured one by 4 percentage points in the median, but by 19 to 28 in copper, TiN and AuAl₂, and in an earlier test by 38 in VN."}, "notes": ["The spectrum is that of independent particles, without local fields or spin–orbit coupling. The free electrons' damping isn't calculated, but taken as 0.1 eV. The transitions between bands are smeared by 0.1 eV, and their lifetimes, which would smooth peaks and dips, are left out.", "A reflectance is a flat surface's at normal incidence, and the colour is that of its mirror reflection in daylight. They and ε are means over polarisations. The film is free-standing and has that mean ε, and the sunlight is AM1.5G. The sphere is far smaller than the wavelength, and a value for a range is a mean over photon energy.", "These are the figures of the magnetic order that is given, and can change much with that order. The plasma energy and colour can be far off if the moments are false.", "The lowest plasmon is taken as the first energy at which ε₁ rises through zero with an ε₂ under 2, or under 5 if that zero is sharp. The strongest peak of energy loss can lie far higher. Over 8 eV ε₁ often grazes zero, so the plasmon can be many eV wide, and another zero could have counted. Its energy hasn't been tested against measurement.", "The remaining notes are on the crystal's structure and ground state.", "r²SCAN puts the magnetic metals Cr, Fe and Co too low in energy beside many of their compounds, so one that has been made can seem unstable, most of all where that element is among its competing phases.", "r²SCAN can give a metal moments that are too large, or that the real one lacks, and can choose the wrong order."], "values": {"unscreened_plasma_energy_of_free_electrons_eV": 5.24, "least_unscreened_plasma_energy_over_polarisations_eV": 5.19, "polarisation_of_plasmon_and_onset": "none, as they are those of the mean ε", "lowest_plasmon_eV": 19.66, "interband_onset_eV": null, "reflectance_percent": {"450 nm": 55, "550 nm": 55, "633 nm": 50, "650 nm": 49}, "permittivity_at_633_nm": {"ε1": 15, "ε2": 22}, "interband_ε2": {"0.5 eV": 24, "0.75 eV": 11, "1 eV": 8.9, "1.25 eV": 11, "1.5 eV": 13, "2 eV": 23, "3 eV": 16, "5 eV": 7.9}, "colour_CIELAB": {"L*": 78, "a*": -3, "b*": 0, "C*": 3}, "sunlight_absorbed_by_an_opaque_piece_percent": 46, "daylight_through_a_10_nm_film_percent": 17, "width_of_hyperbolic_range_eV": 0.0, "absorption_of_a_small_sphere_in_water_um2_per_um3": {"400 to 700 nm": 11, "700 to 1350 nm": 7.1}, "mean_interband_ε2_from_800_to_2500_nm": 12}, "structure": {"cell": {"a": 3.944, "c": 2.829}, "sites": [["Co", "2e", 0, 0.5, 0.5], ["Fe", "1a", 0, 0, 0], ["Si", "1c", 0.5, 0.5, 0]], "relaxed_in": "r²SCAN", "starting_structure": "a calculated one from the Alexandria database"}, "ground_state": {"method": "r²SCAN", "program": "dft", "energy_above_hull_meV_per_atom": 50, "magnetic_order": "ferromagnetic"}, "notes_on_the_results": {"notes": ["The free electrons' plasma energy is 5.24 eV (5.2 across c and 5.3 along c). The mean ε₁ first rises through zero at 1.14 eV, but with an ε₂ of 11 that is too damped to count as a plasmon. The lowest zero that is sharp, or has little loss, is the plasmon at 19.66 eV.", "Up to 8 eV, the mean ε₂ of the transitions between bands has local peaks of 27 at 2.2 eV and 9.4 at 6.5 eV. It is already over 1 at 0.3 eV, the lowest energy that is looked at, so no onset is given. A clear window, in which it stays under 1 just above the plasmon, is looked for only where the plasmon lies under 5 eV.", "At 633 nm, depending on the polarisation, it reflects 51% across c and 48% along c, a contrast of 3 points.", "Between 0.5 and 5 eV, a small sphere of it in water absorbs with its most prominent peak at 1.09 eV, where its cross-section for each volume is 9.8 μm² per μm³ and ε is −0.67 + 11i for the polarisation that absorbs most. By 5 eV that cross-section has risen further, to 51. The sphere's plasmon needs ε₁ near −3.5 and a small ε₂.", "From 2.46 eV to 3.34 eV, ε₁ is negative for one polarisation and positive for another, and that is the widest of several such stretches. But to count as hyperbolic it has to be larger in size than ε₂ in both, and no such range is 0.05 eV wide. Within that stretch it comes nearest at 2.65 eV, where ε is 2.5 + 22i across c and −2.7 + 22i along c.", "The remaining notes are on the crystal's structure and ground state.", "The crystal lies 50 meV per atom above another structure of this formula, one from the Materials Project in space group Fm-3m."]}, "run_times": {"this_property": ["r²SCAN single point with independent-particle optics (4 atoms, 4,608 k-points, 31 empty bands, k·p interpolation between the k-points, spin-polarised): 17 min on 4 vCPUs (AMD EPYC)."]}}